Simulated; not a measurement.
{"formula": "Ta4NiAs", "space_group": "I422", "property": "relaxed structure and formation energy", "method": {"name": "r²SCAN", "program": "dft", "known_error": "On alloys and other crystals with few anions or none in our tests, it missed measured formation enthalpies by 0.05 eV per atom and volumes by 1.5% on average. Its competing phases and elements may have used any of our builds. Put on one zero, their energies agreed within 0.13 meV per atom in nine of ten, but about one magnetic run in fifty ended in another state."}, "notes": ["A learned potential took the relaxation's first steps, and DFT finished it. No distortion of lower symmetry was looked for, except any that an order of spins or orbitals brings, so the crystal may be unstable against one.", "The values with spin–orbit coupling rest on a further run, with no atom moved. All the others leave it out.", "The hull is built from a list of measured and predicted phases of these elements, in the same method. Most of those were relaxed by a learned potential and then loosely by DFT, which in a few left the potential's cell as it was.", "In our tests the cohesive energies of 22 transition metals missed by 0.4 eV per atom on average, and a compound carries its elements' errors in proportion.", "The states at the Fermi level are averaged over about 0.1 eV.", "The formation energy is relative to bcc Ta, ferromagnetic fcc Ni and black As (not its usual form).", "Our list of phases has no other structure of this formula, so none was compared."], "values": {"formation_energy_eV_per_atom": -0.434, "energy_above_hull_meV_per_atom": 0, "cohesive_energy_eV_per_atom": 6.99, "band_gap_eV": 0.0, "states_at_fermi_level_per_eV_per_atom": 0.51, "unenhanced_sommerfeld_coefficient_mJ_per_K2_per_mol_of_atoms": 1.21, "density_g_per_cm3": 14.83, "volume_Å3_per_atom": 16.0, "magnetic_order": "none", "formation_energy_with_spin_orbit_eV_per_atom": -0.442, "band_gap_with_spin_orbit_eV": 0.0, "states_at_fermi_level_with_spin_orbit_per_eV_per_atom": 0.54, "dimensions_of_bonding": 3, "is_polar": false, "nearest_neighbours_Å": {"Ni–As": 2.49, "Ta–Ni": 2.65}, "neighbours": {"Ta": "2 Ni at 2.65 Å, 2 As at 2.65 Å and 11 Ta at 2.78 to 3.30 Å", "Ni": "2 As at 2.49 Å and 8 Ta at 2.65 Å", "As": "2 Ni at 2.49 Å and 8 Ta at 2.65 Å"}, "lowest_mixture_of_other_formulas": [{"formula": "Ta2Ni", "space_group": "I4/mcm", "share_of_atoms": 0.5, "formation_energy_eV_per_atom": -0.253, "structure_is_from": "the Materials Project"}, {"formula": "Ta3As", "space_group": "P4_2/n", "share_of_atoms": 0.286, "formation_energy_eV_per_atom": -0.402, "structure_is_from": "the Materials Project"}, {"formula": "Ta5As4", "space_group": "I4/m", "share_of_atoms": 0.214, "formation_energy_eV_per_atom": -0.597, "structure_is_from": "the Materials Project"}], "energy_above_that_mixture_meV_per_atom": -65}, "structure": {"cell": {"a": 6.203, "c": 4.989}, "sites": [["Ta", "8j", 0.1586, 0.6586, 0.25], ["Ni", "2a", 0, 0, 0], ["As", "2b", 0, 0, 0.5]], "relaxed_in": "r²SCAN", "before_relaxation": {"source": "a guess, made by putting other elements into another crystal's structure, and relaxing or resizing it with learned potentials", "space_group": "I422", "cell": {"a": 6.217, "c": 4.965}, "sites": [["Ta", "8j", 0.1586, 0.6586, 0.25], ["Ni", "2a", 0, 0, 0], ["As", "2b", 0, 0, 0.5]]}}, "notes_on_the_results": {"notes": ["The relaxed crystal is itself among the listed phases, one built by analogy with a form of Ta₄NiSi.", "No lower state came from starting with parallel or opposed spins."]}, "run_times": {"relaxation_and_ground_state": ["The learned potential PET-OMat, first guess at the structure, which DFT may not use (6 atoms): 9 s on 4 vCPUs (Intel Xeon).", "r²SCAN single point, 10 runs: from 7 s (6 atoms, 7×7×7 k-mesh, light settings) to 34 s (12 atoms, 160 k-points, spin-polarised, light settings) on 4 vCPUs (AMD EPYC), summing to 2.3 min.", "r²SCAN single point (12 atoms, 180 k-points, spin-polarised, light settings): 19 s on 16 vCPUs (AMD EPYC).", "r²SCAN relaxation (6 atoms, 360 k-points, 5 steps): 16 s on 4 vCPUs (AMD EPYC).", "r²SCAN single point with band energies (6 atoms, 8×8×8 k-mesh, bands at 216 k-points): 23 s on 4 vCPUs (AMD EPYC).", "r²SCAN single point with density of states (6 atoms, 6×6×6 k-mesh, 12×12×12 k-mesh for the density of states): 17 s on 4 vCPUs (AMD EPYC).", "r²SCAN+SOC single point with density of states (6 atoms, 6×6×6 k-mesh, 12×12×12 k-mesh for the density of states): 17 s on 16 vCPUs (AMD EPYC).", "Together these used 23 vCPU-minutes."]}}